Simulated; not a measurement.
{"formula": "CuCd2TeO6", "space_group": "C2/m", "property": "effective masses", "method": {"name": "r²SCAN without spin–orbit coupling or phonons, as the bare bands' conductivity masses, averaged over each edge's carriers at 300 K", "program": "The DFT code and BoltzTraP2 26.3.1", "known_error": "We have no test on magnets, whose masses depend strongly on the functional."}, "notes": ["A carrier's mass is the harmonic mean over directions.", "The distance to the next band is the least at one k-point, among the states within 0.1 eV of the edge.", "The masses are averaged over magnetic domains.", "The moments are held in their order, which a real crystal may have lost at 300 K. Another order, even of nearly the same energy, can halve or double a heavy mass.", "The remaining notes are on the crystal's structure and ground state.", "r²SCAN can choose the wrong magnetic order, or give one to a crystal that really has none."], "caution": "Some of these results are doubtful; see the notes after them.", "values": {"electron_mass_mₑ": 0.92, "electron_masses_by_direction_mₑ": {"along b": 0.74, "at 11° from the normal to the ab plane": 0.92, "at 11° from a": 1.2}, "electron_density_of_states_mass_mₑ": 0.71, "effective_density_of_conduction_states_at_300_K_per_cm3": 1.5e+19, "distance_to_the_next_conduction_band_of_its_spin_eV": 0.2, "hole_mass_mₑ": 2.6, "hole_masses_by_direction_mₑ": {"along b": 1.7, "at 7° from c": 1.9, "at 7° from the normal to the bc plane": 22}, "hole_density_of_states_mass_mₑ": 4.2, "effective_density_of_valence_states_at_300_K_per_cm3": 2.2e+20, "distance_to_the_next_valence_band_of_its_spin_eV": 0.22}, "structure": {"cell": {"a": 10.122, "b": 5.349, "c": 5.144, "beta": 120.3}, "sites": [["Cu", "2a", 0, 0, 0], ["Cd", "4i", 0.2467, 0, 0.7122], ["Te", "2d", 0, 0.5, 0.5], ["O", "4i", 0.2963, 0, 0.1691], ["O", "8j", 0.0715, 0.2476, 0.3232]], "relaxed_in": "r²SCAN", "starting_structure": "a calculated one from the Alexandria database"}, "ground_state": {"method": "r²SCAN", "program": "dft", "energy_above_hull_meV_per_atom": 26, "magnetic_order": "antiferromagnetic"}, "notes_on_the_results": {"notes": ["The gap of these bands, 1.38 eV, is well under HSE06's, 2.61, but HSE06 can overstate the gaps of such compounds, so either may be the nearer.", "The magnetic cell is twice as large as the crystal's primitive cell. That folds the bands, so the next band can be the same one, brought from another wavevector.", "The remaining notes are on the crystal's structure and ground state.", "Without a U, the gap in r²SCAN of a compound with moments on an open d shell can be several times too narrow."]}, "run_times": {"this_property": ["r²SCAN single point with band energies, 5 runs (20 atoms, 192 k-points, spin-polarised): from 35 s to 64 s (both of those: bands at 320 k-points) on 16 vCPUs, summing to 4.5 min.", "BoltzTraP2, band interpolation and Boltzmann transport (20 atoms, 10 bands, 640 irreducible k-points): 10 s on 4 vCPUs (AMD EPYC).", "Together these used 72 vCPU-minutes."]}}